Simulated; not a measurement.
{"formula": "Pt2TiGa", "space_group": "Pmmn", "property": "relaxed structure and formation energy", "method": {"name": "r²SCAN", "program": "our DFT code", "known_error": "On alloys and other crystals with few anions or none in our tests, it missed measured formation enthalpies by 0.05 eV per atom and volumes by 1.5% on average. Its competing phases and elements may have used any of our builds. Put on one zero, their energies agreed within 0.13 meV per atom in nine of ten, but about one magnetic run in fifty ended in another state."}, "notes": ["A learned potential took the relaxation's first steps, and DFT finished it. No distortion of lower symmetry was looked for, except any that an order of spins or orbitals brings, so the crystal may be unstable against one.", "The values with spin–orbit coupling rest on a further run, with no atom moved. All the others leave it out. In our tests on six compounds, our DFT code and VASP differed by 0.01 eV per atom on average in the coupling's effect on the formation energy.", "The hull is built from a list of measured and predicted phases of these elements, in the same method. Most of those were relaxed by a learned potential and then loosely by DFT, which in a few left the potential's cell as it was.", "In our tests the cohesive energies of 22 transition metals missed by 0.4 eV per atom on average, and a compound carries its elements' errors in proportion.", "The states at the Fermi level are averaged over about 0.1 eV.", "The formation energy is relative to fcc Pt, ω-Ti (lower in r²SCAN than its usual form) and α-Ga."], "structure": {"origin_choice": 2, "cell": {"a": 4.621, "b": 5.512, "c": 4.715}, "sites": [["Pt", "4e", 0.25, 0.501, 0.1935], ["Ti", "2a", 0.25, 0.25, 0.688], ["Ga", "2b", 0.25, 0.75, 0.6976]], "relaxed_in": "r²SCAN", "before_relaxation": {"source": "a guess, made by putting other elements into another crystal's structure, and relaxing or resizing it with learned potentials", "space_group": "Pmmn", "origin_choice": 2, "cell": {"a": 4.579, "b": 5.536, "c": 4.737}, "sites": [["Pt", "4e", 0.25, 0.5, 0.1951], ["Ti", "2a", 0.25, 0.25, 0.6938], ["Ga", "2b", 0.25, 0.75, 0.7037]]}}, "values": {"formation_energy_eV_per_atom": -0.897, "energy_above_hull_meV_per_atom": 0, "cohesive_energy_eV_per_atom": 5.62, "band_gap_eV": 0.0, "states_at_fermi_level_per_eV_per_atom": 0.61, "unenhanced_sommerfeld_coefficient_mJ_per_K2_per_mol_of_atoms": 1.44, "density_g_per_cm3": 14.04, "volume_Å3_per_atom": 15.01, "magnetic_order": "none", "formation_energy_with_spin_orbit_eV_per_atom": -0.877, "band_gap_with_spin_orbit_eV": 0.0, "states_at_fermi_level_with_spin_orbit_per_eV_per_atom": 0.61, "dimensions_of_bonding": 3, "is_polar": false, "nearest_neighbours_Å": {"Pt–Ga": 2.71, "Pt–Ti": 2.71}, "neighbours": {"Pt": "4 Ti (1 at 2.71, 2 at 2.74 and 1 at 2.76 Å), 4 Ga (1 at 2.71 and 3 at 2.74 Å) and 4 Pt (1 at 2.75, 1 at 2.77 and 2 at 2.94 Å) [anticuboctahedron]", "Ti": "8 Pt (2 at 2.71, 4 at 2.74 and 2 at 2.76 Å) and 4 Ga (2 at 2.76 and 2 at 2.94 Å) [anticuboctahedron]", "Ga": "8 Pt (2 at 2.71 and 6 at 2.74 Å) and 4 Ti (2 at 2.76 and 2 at 2.94 Å) [anticuboctahedron]"}, "lowest_mixture_of_other_formulas": [{"formula": "Ti3Pt5", "space_group": "Ibam", "share_of_atoms": 0.4, "formation_energy_eV_per_atom": -1.021, "structure_is_from": "the Materials Project"}, {"formula": "PtGa", "space_group": "P6_3/mmc", "share_of_atoms": 0.3, "formation_energy_eV_per_atom": -0.708, "structure_is_from": "Alexandria"}, {"formula": "TiPtGa", "space_group": "P-62c", "share_of_atoms": 0.3, "formation_energy_eV_per_atom": -0.909, "structure_is_by_analogy": true}], "energy_above_that_mixture_meV_per_atom": -3}, "notes_on_the_results": {"notes": ["Another structure of this formula, one from Alexandria in space group P6_3/mmc, is level with the crystal, and its volume is about 6% larger.", "The relaxed crystal is itself among the listed phases, one built by analogy with a form of TiPt₂Zn.", "No lower state came from starting with parallel or opposed spins."]}, "run_times": {"relaxation_and_ground_state": ["The learned potential PET-MAD, first guess at the structure, which DFT may not use (8 atoms): 14 s on 4 vCPUs (AMD EPYC).", "Our DFT code, r²SCAN single point, 7 runs (8 atoms): from 7 s (256 k-points, light settings) to 19 s (256 k-points, spin-polarised, light settings) on 4 vCPUs (AMD EPYC), summing to 96 s.", "Our DFT code, r²SCAN single point, 4 runs (16 atoms, 128 k-points, spin-polarised, light settings): 12 to 15 s each on 16 vCPUs (AMD EPYC), summing to 54 s.", "Our DFT code, r²SCAN relaxation, 2 runs (8 atoms): 8 s (300 k-points, 7 steps) and 13 s (784 k-points, 4 steps) on 16 vCPUs.", "Our DFT code, r²SCAN single point with band energies (8 atoms, 360 k-points, bands at 308 k-points): 8 s on 16 vCPUs (AMD EPYC).", "Our DFT code, r²SCAN single point with density of states (8 atoms, 192 k-points, 1,536-point k-mesh for the density of states): 8 s on 16 vCPUs (AMD EPYC).", "Our DFT code, r²SCAN+SOC single point with density of states (8 atoms, 192 k-points, 1,536-point k-mesh for the density of states): 40 s on 16 vCPUs (AMD EPYC).", "Together these used 42 vCPU-minutes."]}}